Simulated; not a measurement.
{"formula": "AgPd(BF4)F2", "space_group": "P1", "property": "piezoelectric response", "method": {"name": "r²SCAN, from the Berry phases and stresses of strained cells, the Born charges and the vibrations at Γ, at 0 K", "program": "dft", "known_error": "In our tests of r²SCAN on three crystals like wurtzite, d₃₃ was 2 to 20% from the measured one, and a soft crystal's coefficients, or those whose electrons' and atoms' parts largely cancel, can be much further off."}, "notes": ["The coefficients are the independent ones of one domain, in Voigt's notation, with x along a and y in the plane of a and b. e is for a held strain, and d for a free crystal. Both change sign in the inverted crystal.", "The remaining notes are on the crystal's structure and ground state.", "r²SCAN puts Cu's and Ag's filled d levels too high, so such a compound's gap is typically 1 to 2 eV too narrow, and can close."], "caution": "Some of these results are doubtful; see the notes after them.", "values": {"largest_longitudinal_e_C_per_m2": 0.33, "largest_longitudinal_d_pC_per_N": null, "largest_shear_d_pC_per_N": null, "size_of_hydrostatic_d_pC_per_N": 8.2, "largest_longitudinal_g_mV_m_per_N": 484, "largest_thickness_coupling_k2_percent": 4.9, "largest_shear_thickness_coupling_k2_percent": null, "largest_clamped_film_e31f_C_per_m2": 0.6, "largest_harvesting_figure_GPa": 6.2, "e_C_per_m2": {"e11": -0.03, "e12": 0.01, "e13": 0.18, "e14": 0.08, "e15": 0.06, "e16": 0.0, "e21": 0.19, "e22": 0.3, "e23": -0.19, "e24": -0.22, "e25": -0.09, "e26": 0.05, "e31": 0.19, "e32": 0.14, "e33": 0.03, "e34": -0.17, "e35": 0.04, "e36": 0.0}, "d_pC_per_N": null}, "structure": {"cell": {"a": 4.381, "b": 4.688, "c": 6.905, "alpha": 87.29, "beta": 93.88, "gamma": 62.57}, "sites": [["Ag", "1a", 0, 0, 0], ["Pd", "1a", 0.5216, 0.1862, 0.3674], ["B", "1a", 0.6114, 0.6376, 0.6684], ["F", "1a", 0.2911, 0.8896, 0.6847], ["F", "1a", 0.2825, 0.6218, 0.2553], ["F", "1a", 0.4837, 0.0568, 0.1065], ["F", "1a", 0.5786, 0.3498, 0.6366], ["F", "1a", 0.7556, 0.7083, 0.5055], ["F", "1a", 0.8362, 0.5664, 0.8345]], "relaxed_in": "r²SCAN", "starting_structure": "a calculated one from the Alexandria database"}, "ground_state": {"method": "r²SCAN", "program": "dft", "energy_above_hull_meV_per_atom": 115, "magnetic_order": "none"}, "notes_on_the_results": {"notes": ["Elastic constants, with the atoms free and no field: C₁₁ = 43.7, C₁₂ = 17.5, C₁₃ = 29.5, C₂₂ = 37.4, C₂₃ = 27.7, C₃₃ = 43.0, C₄₄ = 18.7, C₅₅ = 7.5 and C₆₆ = 7.3 GPa, among others.", "The longitudinal e is largest in size along (x, y, z) = (0.15, 0.98, −0.15), at +0.33 C/m². Of that, +0.09 comes from the electrons with the atoms held, and +0.24 from the atoms' shifts, to which the vibration at 54 cm⁻¹ (63% Ag, 24% F and 12% Pd, by kinetic energy) gives +0.20.", "A plate's most nearly longitudinal thickness vibration has a coupling k² of up to 4.9%, with the plate's normal along (x, y, z) = (−0.11, 0.99, 0.05). Along it, the static permittivity with the cell held is 7.1, and the stiffness against stretching is 33 GPa. A shear thickness vibration's k² is too unsure to count as a result, since a small error in the forces would change it by more than a quarter.", "In a film that its substrate holds in the plane, the transverse coefficient e₃₁,f, which is the charge on its faces for a stretch in the plane, is up to 0.60 C/m² in size, with the film's normal along (x, y, z) = (−0.34, 0.55, 0.76). With that normal, e₃₁,f is +0.60 C/m² for a stretch along (x, y, z) = (0.40, 0.82, −0.41), against +0.38 for one across that. Of the +0.60, −0.07 comes from the electrons with the atoms held, and +0.67 from the atoms' shifts, to which the vibration at 54 cm⁻¹ (63% Ag, 24% F and 12% Pd, by kinetic energy) gives +0.49. The harvesting figure e₃₁,f²/ε is up to 6.2 GPa, with the normal along (x, y, z) = (−0.29, 0.54, 0.79), where e₃₁,f is 0.59 C/m² in size and the film's relative permittivity is 6.5.", "The strain coefficients d are too unsure to count one by one, since together they would change by more than a quarter with C₁₁, C₂₂, … C₆₆ each 1 GPa stiffer and the vibrations stiffer by their likely error. Most of that change comes from the vibrations, the lowest of which is at 52 cm⁻¹. So stiffened, the largest longitudinal d would be 22.2 pC/N and the largest shear coefficient would be 43.2 pC/N. A plate's largest voltage coefficient g is less sensitive, and is 484 mV m/N in size, with the field along (x, y, z) = (−0.20, 0.33, 0.92). The hydrostatic coefficient, which is the polarisation that an equal pressure on all sides gives, is less sensitive, and is 8.2 pC/N in size.", "Those oversensitive figures came out as follows: the shear k² 21.6%, the largest longitudinal d 32.5 pC/N and the largest shear coefficient 61.6 pC/N.", "The remaining notes are on the crystal's structure and ground state.", "The crystal's relaxation moved far from the starting structure."]}, "run_times": {"this_property": ["r²SCAN DFPT Γ-point phonons, permittivity and Born charges with their ground state (9 atoms, 196 k-points, further k-points of its own for the field's response): 58 s on 16 vCPUs (Intel Xeon).", "r²SCAN single point with Berry-phase polarisation, 13 runs (9 atoms, 280 k-points): 38 to 70 s each on 4 vCPUs (Intel Xeon), summing to 12 min.", "Together these used 62 vCPU-minutes."]}}